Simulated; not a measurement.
{"formula": "HgCd3Te4", "space_group": "P-43m", "property": "barrier to an ion's migration", "of": {"ion": "Cd", "charge": 2, "mechanism": "interstitial", "path": "the easiest"}, "method": {"name": "r²SCAN+rVV10 in a supercell, on paths from nudged elastic bands in the learned potential PET-MAD", "program": "The DFT code, with UPET 0.3.1 and ASE 3.30 for the paths", "known_error": "For insulators' own interstitials we have compared only four barriers with measurements, and plain r²SCAN was 0.2 to 0.4 eV too low for F in three fluorites, and 0.06 for Ag in AgBr."}, "notes": ["The barrier is the least energy, above the lowest form of one isolated interstitial, at which the hops that were found join into an endless path. The energy to make the interstitial, its binding to other defects, and zero-point motion are left out.", "The supercell has 64 atoms and repeats every 13.0 Å, with the crystal's lattice held. The interstitial is made by adding Cd²⁺, against a uniform background charge, so no polaron goes with it.", "The potential's own values, the hops' lengths and the size corrections come from structures that the learned potential PET-MAD relaxed and DFT didn't. The potential was trained on r²SCAN, and has no notion of charge.", "Each energy has its own size correction, for the strain between the defect and its periodic copies, which the potential finds in a cell of 256 atoms.", "Fixed settings of the search for hops, unless a run says otherwise: BFGS relaxes the defect's forms to 0.015 eV/Å or for 150 steps, whichever comes first. A band starts with 5 to 9 images between its ends, and has springs of 1 eV/Å² and the improved tangent. FIRE moves it to 0.3 eV/Å or for 25 steps, and then, with its top image climbing and looser limits for the others, to 0.04 eV/Å or for 80 steps. A band that passes a resting place is split there. A top image that hasn't settled is then moved on its own, by BFGS. A hop is given up if its ends relax to other places, if over 0.12 eV/Å is left on its top image, or if an atom jumps over 2.2 Å between images. In a larger cell BFGS relaxes each form and saddle to 0.01 eV/Å or for 110 steps, with a saddle kept from moving along its band. Any band still running 120 minutes into the search is stopped, and so is any relaxation at 180 minutes.", "Fixed settings of DFT's correction of a hop: it takes up to 10 quasi-Newton steps, which start from the potential's force constants and move no atom over 0.2 Å. They end once the next is predicted to change the energy by under 0.02 eV, or 0.06 after the last that is allowed, and that change is added. A saddle whose first forces reach 0.15 eV/Å (rms) is also tested by a step off it, if any step is left.", "The values leave out spin–orbit coupling.", "The remaining notes are on the crystal's structure and ground state.", "The ground state's two gaps alone don't show whether spin–orbit coupling has inverted the bands.", "Without spin–orbit coupling, a narrow gap in r²SCAN+rVV10 of a compound of Sb, Te, Hg or Tl can be too wide as well as too narrow.", "With spin–orbit coupling a gap in r²SCAN+rVV10 is usually too narrow, unless the bands are inverted, so it needn't be nearer the real one than the gap without."], "caution": "Some of these results are doubtful; see the notes after them.", "structure": {"cell": {"a": 6.519}, "sites": [["Hg", "1a", 0, 0, 0], ["Cd", "3c", 0, 0.5, 0.5], ["Te", "4e", 0.2506, 0.2506, 0.2506]], "relaxed_in": "r²SCAN+rVV10", "starting_structure": "an ordered model of a disordered alloy, made by putting other elements into a structure from the Materials Project or the Crystallography Open Database and relaxing it with the learned potential PET-OMat"}, "values": {"barrier_eV": 0.6, "path_crosses_the_crystal": "in all three directions", "hops_calculated_in_DFT": [{"between": "form B and form C", "length_Å": 2.96, "saddle_above_the_lowest_form_eV": 0.6}], "energy_above_the_lowest_form_eV": {"form A": 0.0, "form C": 0.58}, "neighbours_of_the_moving_ion": {"at_the_limiting_saddle": "3 Te at 2.84 to 2.92 Å and 1 Hg at 3.05 Å", "nearest_other_atom_there": "Cd at 3.05 Å", "nearest_Te_there_had_they_not_moved": "2.82 to 2.95 Å"}, "size_correction_in_the_barrier_eV": 0.04, "by_the_learned_potential_alone": {"barrier_eV": 0.68, "energies_along_the_limiting_hop_without_size_correction_eV": [0.27, 0.39, 0.54, 0.61, 0.64, 0.6, 0.57], "limiting_hop_bows_by_Å": 0.2}}, "ground_state": {"method": "r²SCAN+rVV10", "program": "dft", "energy_above_hull_meV_per_atom": 4, "magnetic_order": "none"}, "notes_on_the_results": {"notes": ["As the potential relaxes it, without DFT, the interstitial can rest in several forms. Form A is at (0.50, 0.50, 0.50), with 4 Te at 2.88 Å and 6 Cd at 3.36 Å. Form B, which is 0.27 eV higher, is at (0.00, 0.00, 0.50), with 4 Te at 2.86 Å and 2 Hg at 3.47 to 3.51 Å. Form C, which is 0.63 eV higher, is at (0.28, 0.28, 0.72), with 1 Hg at 2.91 Å and 3 Te at 3.01 Å.", "On the potential's interstitial and saddle, r²SCAN+rVV10 found forces of 0.05 eV/Å (rms). Relaxing them in r²SCAN+rVV10 moved atoms by up to 0.10 Å. That took 1 step for the interstitial and 1 step for the saddle.", "In the supercell the potential has 0.64 eV for the saddle that limits its own easiest path, and on the same structures, with no atom moved, a second potential, PET-OMat, has 0.52 eV.", "The search follows a limited number of forms and hops, and can miss a lower path. Of 7 candidate hops, 5 were followed to a saddle."]}, "run_times": {"this_property": ["The learned potential PET-MAD, relaxations and nudged elastic bands for an interstitial's hops (65 atoms, at least 5 paths, minima and saddles relaxed again with 257 atoms): 6.4 min on 16 vCPUs (AMD EPYC).", "The learned potential PET-MAD, finite-difference Hessian to precondition DFT's steps, 3 runs (65 atoms): 57 to 58 s each on 4 vCPUs (AMD EPYC), summing to 2.9 min.", "r²SCAN+rVV10 single point, 6 runs (65 atoms, 4 k-points, charged cell): 21 to 33 s each on 16 vCPUs (AMD EPYC), summing to 2.6 min.", "Together these used 2.6 vCPU-hours."]}}